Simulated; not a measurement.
{"formula": "MgSiO3", "space_group": "Pnma", "property": "point defect", "of": {"defect": "Cl on O's site", "site": ["O", "4c", 0.466, 0.25, 0.6034]}, "method": {"name": "HSE06 supercell at one k-point, with the atoms held where r²SCAN left them after a search in PBEsol, and corrected for its size", "program": "VASP 6.6.1, with our DFT code for the band gap and the permittivities, and pydefect 0.10.1 for the correction"}, "notes": ["Only the nearest neighbours are listed, so longer bonds may be left out.", "The remaining notes are on the crystal's structure and ground state.", "The measured crystal that matches it was made under high pressure, and may be only metastable at normal pressure.", "A real form can lie above another if it is made at high pressure or temperature. DFT can also misrank two forms, as r²SCAN puts rutile above anatase, and hcp Co above bcc.", "The gap in r²SCAN is typically 20 to 30% too narrow, by our tests."], "caution": "Some of these results are doubtful; see the notes after them.", "values": {"host_band_gap_eV": 7.93, "stable_charges": null, "transition_levels": [{"charges": "+1/-1", "above_valence_band_eV": null, "below_conduction_band_eV": null}]}, "structure": {"cell": {"a": 4.933, "b": 6.899, "c": 4.774}, "sites": [["Mg", "4c", 0.0576, 0.25, 0.4849], ["Si", "4a", 0, 0, 0], ["O", "4c", 0.466, 0.25, 0.6034], ["O", "8d", 0.2015, 0.5534, 0.6965]], "relaxed_in": "r²SCAN", "starting_structure": "a measured one from the Crystallography Open Database"}, "ground_state": {"method": "r²SCAN", "program": "our DFT code", "energy_above_hull_meV_per_atom": 201, "magnetic_order": "none"}, "notes_on_the_results": {"notes": ["Charges from +1 to −3 were calculated, in a supercell of 80 atoms whose images lie 9.5 Å apart. There, at one mean-value k-point, away from Γ, VASP relaxed 21 defect structures with PBEsol, and then, with r²SCAN, the best at each charge that the defect held. A relaxation stops, often at its first step in the second functional, once it is predicted to gain under 4 meV more in the first or 8 meV in the second, and that gain is counted. One that runs out of steps may have up to 50 meV left. The size correction (after Kumagai and Oba) uses a static permittivity of 13 to 24 by axis. Of two sites it is on the one that is lowest at a charge of +1, by 0.15 eV in PBEsol. Its other charges were started only there, and on another site its levels may differ.", "VASP then ran HSE06 on five of the defect's structures and on the perfect cell, with the atoms held. Those are the states that were stable in r²SCAN or might become so, and the hybrid hasn't tested any other charge. The valence-band top is the perfect cell's highest level, moved by r²SCAN's step from its k-point to the true top, and the gap of 7.9 eV is HSE06's by our DFT code.", "The study in r²SCAN has these doubts. At a charge of 0 the electron is loosely trapped. In our tests such ones came out up to 1.1 eV deeper than in HSE06, so that charge's energy and levels aren't settled. The closed shell at a charge of −1 came out unstable beside a stable open one, from whose structure it wasn't started. So a lower form or spin of it may have been missed, and its energy and levels aren't settled. A charge more negative than −1 would be unusual for this defect, and isn't counted. Its last electrons may be trapped on the host's atoms beside it. Whether a charge more negative than 0 is stable isn't known, since that turns on an energy that this method can't give. The hybrid ran only on its structures, so a level beside a charge of −1 and −2 isn't settled here either.", "As the Fermi level rises through the gap, the defect's charge seems to go from +1 to −1, then −2, then −3. (+1/−1) isn't settled: at a charge of 0, the study in r²SCAN, with self-interaction taken out, traps its electron, and the hybrid binds it less than that study does, and by under 0.6 eV if at all, on a structure from that study. Whatever that state's energy, the charges +1 and −1 cross 7.33 eV above the valence-band top and 0.60 eV below the conduction-band bottom, so the donor level is at least that deep. The charge of −1 may not be stable at all, since the state at a charge of 0 may lie lower. (−1/−2) isn't settled, and came out 7.40 eV above the valence-band top and 0.54 eV below the conduction-band bottom. (−2/−3) isn't settled, and came out 7.89 eV above the valence-band top and 0.04 eV below the conduction-band bottom.", "Counting from the valence-band top, the study from r²SCAN's energies, in the same gap, has (+1/0) at 6.73 eV; (0/−2) unsettled at 7.81 eV. That study's energy at a charge of 0 isn't plain r²SCAN's, whose self-interaction tends to spread a carrier. The trapped electron's energy is taken from its orbital, as calculated in the same structure without that carrier. Not all of that study's levels are settled.", "At a charge of +1, it has 2 Si at 2.13 Å, 2 Mg at 2.24 to 2.35 Å and 2 O at 2.55 Å, where O had 2 Si at 1.80 Å, 2 Mg at 2.02 to 2.09 Å and 2 O at 2.51 Å, and lies 0.3 Å off the site. At a charge of −1, it has 2 Si at 2.10 to 2.30 Å and 4 Mg at 2.24 to 2.85 Å, where O had 2 Si at 1.80 Å and 4 Mg at 2.02 to 2.97 Å, and one Si atom has moved 0.7 Å away from the defect's site. At a charge of −2, with one unpaired electron and 62% of the atoms' spin on two Si, it has 2 Si at 2.17 to 2.30 Å, 4 Mg at 2.25 to 2.81 Å and 1 O at 2.59 Å, where O had 2 Si at 1.80 Å, 4 Mg at 2.02 to 2.97 Å and 1 O at 2.58 Å, and one Si atom has moved 1.2 Å off its site. At a charge of −3, it has 2 Si at 2.16 to 2.32 Å, 4 Mg at 2.25 to 2.78 Å and 3 O at 2.52 to 2.64 Å, where O had 2 Si at 1.80 Å, 4 Mg at 2.02 to 2.97 Å and 3 O at 2.51 to 2.58 Å, and lies 0.3 Å off the site, and one Si atom has moved 1.2 Å off its site.", "With self-interaction taken out, the study in r²SCAN traps an electron 1.20 eV from the conduction-band bottom, at a charge of 0. Methods can differ by half an eV or more on such a carrier, even on one structure.", "That near the conduction-band bottom, and at so high a charge, (−2/−3) may not lie in the gap at all, given the error of the correction for the cell's size.", "These further numbers aren't settled. A state at a charge of 0 isn't counted, since a carrier is bound less than in r²SCAN with its self-interaction taken out. If it is counted, then by HSE06's own states, at +1, 0, −1, −2 and −3, the metastable (+1/0) lies 0.49 eV below the conduction-band bottom.", "HSE06 often makes so wide a gap too narrow, by a few tenths of an eV or, in the widest, by over 2 eV, so levels may lie further from one edge or both than is given, and one just inside the true gap may be missed.", "The remaining notes are on the crystal's structure and ground state.", "The crystal lies 201 meV per atom above another structure of this formula, a measured one (COD 1548551) in space group P2_1/c."], "on_the_method": {"known_error": "Twenty donors' levels were 0.13 eV from measured ones on average, but the eight deeper than 0.1 eV were 0.3 off and the worst 1.2."}}, "run_times": {"this_property": ["Our DFT code, r²SCAN single point (20 atoms, 72 k-points): 11 s on 4 vCPUs (Intel Xeon).", "Our DFT code, HSE06 single point with band energies (20 atoms, 32 k-points, bands at 1 k-point): 34 s on 16 vCPUs (Intel Xeon).", "Our DFT code, r²SCAN single point with band energies (20 atoms, 108 k-points, bands at 4 k-points): 12 s on 4 vCPUs (Intel Xeon).", "Our DFT code, r²SCAN DFPT Γ-point phonons, permittivity and Born charges with their ground state (20 atoms, 72 k-points, further k-points of its own for the field's response): 28 s on 16 vCPUs (AMD EPYC).", "pydefect, finite-size charge corrections, 30 runs: 2 s each on 4 vCPUs, summing to 60 s.", "Its runs, timed or not, include those on the perfect crystal, and the semilocal search for the defect's structures."]}}